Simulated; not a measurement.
{"material": "amorphous Al₀.₆Si₀.₄O₁.₂₄N₀.₃₁ on GaN", "family": "amorphous insulators on GaN and silicon carbide", "design": {"channel": "GaN", "host": "Al", "guest": "Si", "share": 0.4, "nitrogen": 0.2}, "what": "one periodic stack of amorphous Al₀.₆Si₀.₄O₁.₂₄N₀.₃₁ and GaN(0001), with two interfaces", "formula": "Al32Ga120H18N138O72Si21", "method": "Quenched from the melt with the learned potential PET-MAD, and partly relaxed in r²SCAN with the channel's inner planes held. The barriers use this stack's line-up, HSE06 edges for the channel, and dielectric-dependent PBE0 edges for the vibrating glass. The channel is two mirrored halves, whose backs are capped with hydrogen and face each other across a gap.", "check_against_measurements": {"summary": "Barriers for holes were compared with 18 photoemission values from three groups, mostly of simple oxides on GaN. A change of insulator within one group's values was 0.63 eV off, against 1.03 eV for predicting no change, but among the metal oxides alone it was hardly better than predicting no change. Barriers for electrons failed the same check (1.6 eV off, no better than no change), and oxynitrides, the interface's own dipole and the other properties are unchecked.", "properties": {"barrier for holes": {"bar": "missed, with an error in a change of 0.63 eV, where 0.5 was allowed and predicting no change gives 1.03", "least_change_taken_as_resolved": "0.65 eV"}}, "failed": {"barrier for electrons": "an error in a change of 1.63 eV, against a bar of 0.50 and 1.60 for predicting no change"}}, "known_limit": "Against 12 measured cases on GaN and SiC, ten of this method's conduction edges were within about 0.8 eV, as often high as low. MgO's was about 3 eV too low, and that of an oxide of Al and Ti 1.5 eV too high. So a change in the barrier for electrons between insulators was no better than predicting none.", "caveats": ["By our own rule, a cell is partly crystallised if its cations' strongest Bragg peak is over half a perfect crystal's. Glassy ones have 0.15 to 0.4 of it, and some lie between.", "The hybrid's gaps of these glasses can miss those of real films by about 2 eV either way. Silica's is 9.9 eV against a measured 8.9 (Afanas'ev and Stesmans, 2000), and MgO's barriers on GaN are 2.3 eV for holes and 0.1 for electrons, against a measured 1.2 and 2.8 (Supardan and colleagues, 2019)."], "against_photoemission": "This very pair wasn't compared. In the check's Al₂O₃ on GaN, the insulator's conduction edge over the channel's valence edge is 0.13 eV above the median of 3 series of measurements (whose values span 0.8 eV), and the barrier for holes is within 0.1 eV of the median of 2 series of measurements (whose values span 0.8 eV). In the check's Al₀.₆₄Ti₀.₃₆O₁.₆₈ on GaN, the insulator's conduction edge over the channel's valence edge is 1.55 eV above one group's measured value, and the barrier for holes is 0.66 eV above one group's measured value. Nitrogen moves the valence edge, and this design may miss by another amount.", "quench_ps": 13.8, "partly_crystallised": false, "strongest_bragg_peak_of_the_cations": 0.217, "barriers_ev": {"electrons": 3.187, "holes": 0.329}, "r2scan_gap_at_one_k_point_ev": 0.146, "largest_force_left_ev_angstrom": 0.054, "structure_from_learned_potential": {"lattice_angstrom": [[9.567, 5.524, 0.0], [-9.567, 5.524, 0.0], [0.0, 0.0, 46.796]], "sites_fractional": [["Ga", 0.0099, 0.51, 0.6026], ["Ga", 0.1735, 0.8334, 0.5959], ["Ga", 0.0009, 0.005, 0.5983], ["Ga", 0.1736, 0.3324, 0.5969], ["Ga", 0.3392, 0.6617, 0.5985], ["Ga", 0.3359, 0.1649, 0.5935], ["Ga", 0.5069, 0.5034, 0.5953], ["Ga", 0.6726, 0.8472, 0.6049], ["Ga", 0.5033, 0.0031, 0.5951], ["Ga", 0.6748, 0.3336, 0.5992], ["Ga", 0.8366, 0.667, 0.6025], ["Ga", 0.8395, 0.1775, 0.6009], ["N", 0.1739, 0.6662, 0.5854], ["N", 0.3342, 0.9989, 0.5822], ["N", 0.17, 0.1674, 0.5834], ["N", 0.3377, 0.4961, 0.5834], ["N", 0.5041, 0.8323, 0.5866], ["N", 0.5072, 0.3335, 0.5855], ["N", 0.6746, 0.6778, 0.5881], ["N", 0.8337, 0.0061, 0.5862], ["N", 0.675, 0.1721, 0.5842], ["N", 0.8398, 0.5047, 0.5864], ["N", 0.002, 0.8339, 0.5878], ["N", 0.0092, 0.341, 0.5875], ["Ga", 0.1669, 0.665, 0.5437], ["Ga", 0.3333, 0.9992, 0.5417], ["Ga", 0.1659, 0.1666, 0.5424], ["Ga", 0.3332, 0.4994, 0.5425], ["Ga", 0.5014, 0.8323, 0.5444], ["Ga", 0.5022, 0.3337, 0.5431], ["Ga", 0.6697, 0.6708, 0.5449], ["Ga", 0.8319, 0.0006, 0.5447], ["Ga", 0.6688, 0.1683, 0.5432], ["Ga", 0.8348, 0.5013, 0.5447], ["Ga", 0.9993, 0.8329, 0.5445], ["Ga", 0.0002, 0.3344, 0.5447], ["N", 0.0, 0.5, 0.5304], ["N", 0.1667, 0.8333, 0.5304], ["N", 0.0, 0.0, 0.5304], ["N", 0.1667, 0.3333, 0.5304], ["N", 0.3333, 0.6667, 0.5304], ["N", 0.3333, 0.1667, 0.5304], ["N", 0.5, 0.5, 0.5304], ["N", 0.6667, 0.8333, 0.5304], ["N", 0.5, 0.0, 0.5304], ["N", 0.6667, 0.3333, 0.5304], ["N", 0.8333, 0.6667, 0.5304], ["N", 0.8333, 0.1667, 0.5304], ["Ga", 0.0, 0.5, 0.4886], ["Ga", 0.1667, 0.8333, 0.4886], ["Ga", 0.0, 0.0, 0.4886], ["Ga", 0.1667, 0.3333, 0.4886], ["Ga", 0.3333, 0.6667, 0.4886], ["Ga", 0.3333, 0.1667, 0.4886], ["Ga", 0.5, 0.5, 0.4886], ["Ga", 0.6667, 0.8333, 0.4886], ["Ga", 0.5, 0.0, 0.4886], ["Ga", 0.6667, 0.3333, 0.4886], ["Ga", 0.8333, 0.6667, 0.4886], ["Ga", 0.8333, 0.1667, 0.4886], ["N", 0.1667, 0.6667, 0.4749], ["N", 0.3333, 1.0, 0.4749], ["N", 0.1667, 0.1667, 0.4749], ["N", 0.3333, 0.5, 0.4749], ["N", 0.5, 0.8333, 0.4749], ["N", 0.5, 0.3333, 0.4749], ["N", 0.6667, 0.6667, 0.4749], ["N", 0.8333, 1.0, 0.4749], ["N", 0.6667, 0.1667, 0.4749], ["N", 0.8333, 0.5, 0.4749], ["N", 0.0, 0.8333, 0.4749], ["N", 1.0, 0.3333, 0.4749], ["Ga", 0.1667, 0.6667, 0.4331], ["Ga", 0.3333, 1.0, 0.4331], ["Ga", 0.1667, 0.1667, 0.4331], ["Ga", 0.3333, 0.5, 0.4331], ["Ga", 0.5, 0.8333, 0.4331], ["Ga", 0.5, 0.3333, 0.4331], ["Ga", 0.6667, 0.6667, 0.4331], ["Ga", 0.8333, 1.0, 0.4331], ["Ga", 0.6667, 0.1667, 0.4331], ["Ga", 0.8333, 0.5, 0.4331], ["Ga", 0.0, 0.8333, 0.4331], ["Ga", 1.0, 0.3333, 0.4331], ["N", 0.0, 0.5, 0.4194], ["N", 0.1667, 0.8333, 0.4194], ["N", 0.0, 0.0, 0.4194], ["N", 0.1667, 0.3333, 0.4194], ["N", 0.3333, 0.6667, 0.4194], ["N", 0.3333, 0.1667, 0.4194], ["N", 0.5, 0.5, 0.4194], ["N", 0.6667, 0.8333, 0.4194], ["N", 0.5, 0.0, 0.4194], ["N", 0.6667, 0.3333, 0.4194], ["N", 0.8333, 0.6667, 0.4194], ["N", 0.8333, 0.1667, 0.4194], ["Ga", 0.0, 0.5, 0.3776], ["Ga", 0.1667, 0.8333, 0.3776], ["Ga", 0.0, 0.0, 0.3776], ["Ga", 0.1667, 0.3333, 0.3776], ["Ga", 0.3333, 0.6667, 0.3776], ["Ga", 0.3333, 0.1667, 0.3776], ["Ga", 0.5, 0.5, 0.3776], ["Ga", 0.6667, 0.8333, 0.3776], ["Ga", 0.5, 0.0, 0.3776], ["Ga", 0.6667, 0.3333, 0.3776], ["Ga", 0.8333, 0.6667, 0.3776], ["Ga", 0.8333, 0.1667, 0.3776], ["N", 0.1667, 0.6667, 0.3639], ["N", 0.3333, 1.0, 0.3639], ["N", 0.1667, 0.1667, 0.3639], ["N", 0.3333, 0.5, 0.3639], ["N", 0.5, 0.8333, 0.3639], ["N", 0.5, 0.3333, 0.3639], ["N", 0.6667, 0.6667, 0.3639], ["N", 0.8333, 1.0, 0.3639], ["N", 0.6667, 0.1667, 0.3639], ["N", 0.8333, 0.5, 0.3639], ["N", 0.0, 0.8333, 0.3639], ["N", 1.0, 0.3333, 0.3639], ["H", 0.3333, 1.0, 0.3421], ["H", 0.1667, 0.1667, 0.3421], ["H", 0.3333, 0.5, 0.3421], ["H", 0.5, 0.8333, 0.3421], ["H", 0.6667, 0.6667, 0.3421], ["H", 0.6667, 0.1667, 0.3421], ["H", 0.8333, 0.5, 0.3421], ["H", 0.0, 0.8333, 0.3421], ["H", 1.0, 0.3333, 0.3421], ["Ga", 0.0016, 0.4995, 0.0018], ["Ga", 0.1677, 0.83, 0.0011], ["Ga", 0.0054, 0.0148, 0.0015], ["Ga", 0.1544, 0.3111, 0.9989], ["Ga", 0.3275, 0.6569, 0.9984], ["Ga", 0.3327, 0.1579, 0.0024], ["Ga", 0.4881, 0.4948, 0.9977], ["Ga", 0.6834, 0.8384, 0.998], ["Ga", 0.5053, 0.0037, 0.0021], ["Ga", 0.6696, 0.3387, 0.0021], ["Ga", 0.8361, 0.6646, 0.9973], ["Ga", 0.8279, 0.1695, 0.0003], ["N", 0.1686, 0.6663, 0.0153], ["N", 0.3352, 0.993, 0.0152], ["N", 0.1761, 0.1661, 0.0175], ["N", 0.3225, 0.4894, 0.013], ["N", 0.5055, 0.8307, 0.0095], ["N", 0.4991, 0.3329, 0.012], ["N", 0.6642, 0.6627, 0.0109], ["N", 0.8335, 0.0045, 0.0148], ["N", 0.6654, 0.1715, 0.0155], ["N", 0.8345, 0.5027, 0.0143], ["N", 0.0004, 0.8371, 0.0113], ["N", 0.9987, 0.3305, 0.0134], ["Ga", 0.1675, 0.6668, 0.0561], ["Ga", 0.3332, 0.9989, 0.0564], ["Ga", 0.1678, 0.1673, 0.0573], ["Ga", 0.3312, 0.4979, 0.0547], ["Ga", 0.5007, 0.8321, 0.0544], ["Ga", 0.4995, 0.3337, 0.0552], ["Ga", 0.6662, 0.6659, 0.0542], ["Ga", 0.8331, 0.0006, 0.0559], ["Ga", 0.6672, 0.1676, 0.0566], ["Ga", 0.8339, 0.5011, 0.0559], ["Ga", 0.9999, 0.8339, 0.0546], ["Ga", 0.0006, 0.3328, 0.0553], ["N", 0.0, 0.5, 0.0692], ["N", 0.1667, 0.8333, 0.0692], ["N", 0.0, 0.0, 0.0692], ["N", 0.1667, 0.3333, 0.0692], ["N", 0.3333, 0.6667, 0.0692], ["N", 0.3333, 0.1667, 0.0692], ["N", 0.5, 0.5, 0.0692], ["N", 0.6667, 0.8333, 0.0692], ["N", 0.5, 0.0, 0.0692], ["N", 0.6667, 0.3333, 0.0692], ["N", 0.8333, 0.6667, 0.0692], ["N", 0.8333, 0.1667, 0.0692], ["Ga", 0.0, 0.5, 0.111], ["Ga", 0.1667, 0.8333, 0.111], ["Ga", 0.0, 0.0, 0.111], ["Ga", 0.1667, 0.3333, 0.111], ["Ga", 0.3333, 0.6667, 0.111], ["Ga", 0.3333, 0.1667, 0.111], ["Ga", 0.5, 0.5, 0.111], ["Ga", 0.6667, 0.8333, 0.111], ["Ga", 0.5, 0.0, 0.111], ["Ga", 0.6667, 0.3333, 0.111], ["Ga", 0.8333, 0.6667, 0.111], ["Ga", 0.8333, 0.1667, 0.111], ["N", 0.1667, 0.6667, 0.1247], ["N", 0.3333, 1.0, 0.1247], ["N", 0.1667, 0.1667, 0.1247], ["N", 0.3333, 0.5, 0.1247], ["N", 0.5, 0.8333, 0.1247], ["N", 0.5, 0.3333, 0.1247], ["N", 0.6667, 0.6667, 0.1247], ["N", 0.8333, 1.0, 0.1247], ["N", 0.6667, 0.1667, 0.1247], ["N", 0.8333, 0.5, 0.1247], ["N", 0.0, 0.8333, 0.1247], ["N", 1.0, 0.3333, 0.1247], ["Ga", 0.1667, 0.6667, 0.1665], ["Ga", 0.3333, 1.0, 0.1665], ["Ga", 0.1667, 0.1667, 0.1665], ["Ga", 0.3333, 0.5, 0.1665], ["Ga", 0.5, 0.8333, 0.1665], ["Ga", 0.5, 0.3333, 0.1665], ["Ga", 0.6667, 0.6667, 0.1665], ["Ga", 0.8333, 1.0, 0.1665], ["Ga", 0.6667, 0.1667, 0.1665], ["Ga", 0.8333, 0.5, 0.1665], ["Ga", 0.0, 0.8333, 0.1665], ["Ga", 1.0, 0.3333, 0.1665], ["N", 0.0, 0.5, 0.1802], ["N", 0.1667, 0.8333, 0.1802], ["N", 0.0, 0.0, 0.1802], ["N", 0.1667, 0.3333, 0.1802], ["N", 0.3333, 0.6667, 0.1802], ["N", 0.3333, 0.1667, 0.1802], ["N", 0.5, 0.5, 0.1802], ["N", 0.6667, 0.8333, 0.1802], ["N", 0.5, 0.0, 0.1802], ["N", 0.6667, 0.3333, 0.1802], ["N", 0.8333, 0.6667, 0.1802], ["N", 0.8333, 0.1667, 0.1802], ["Ga", 0.0, 0.5, 0.222], ["Ga", 0.1667, 0.8333, 0.222], ["Ga", 0.0, 0.0, 0.222], ["Ga", 0.1667, 0.3333, 0.222], ["Ga", 0.3333, 0.6667, 0.222], ["Ga", 0.3333, 0.1667, 0.222], ["Ga", 0.5, 0.5, 0.222], ["Ga", 0.6667, 0.8333, 0.222], ["Ga", 0.5, 0.0, 0.222], ["Ga", 0.6667, 0.3333, 0.222], ["Ga", 0.8333, 0.6667, 0.222], ["Ga", 0.8333, 0.1667, 0.222], ["N", 0.1667, 0.6667, 0.2357], ["N", 0.3333, 1.0, 0.2357], ["N", 0.1667, 0.1667, 0.2357], ["N", 0.3333, 0.5, 0.2357], ["N", 0.5, 0.8333, 0.2357], ["N", 0.5, 0.3333, 0.2357], ["N", 0.6667, 0.6667, 0.2357], ["N", 0.8333, 1.0, 0.2357], ["N", 0.6667, 0.1667, 0.2357], ["N", 0.8333, 0.5, 0.2357], ["N", 0.0, 0.8333, 0.2357], ["N", 1.0, 0.3333, 0.2357], ["H", 0.3333, 1.0, 0.2575], ["H", 0.1667, 0.1667, 0.2575], ["H", 0.3333, 0.5, 0.2575], ["H", 0.5, 0.8333, 0.2575], ["H", 0.6667, 0.6667, 0.2575], ["H", 0.6667, 0.1667, 0.2575], ["H", 0.8333, 0.5, 0.2575], ["H", 0.0, 0.8333, 0.2575], ["H", 1.0, 0.3333, 0.2575], ["O", 0.2082, 0.1241, 0.8232], ["Al", 0.8576, 0.3743, 0.6569], ["Al", 0.1131, 0.9197, 0.9003], ["Si", 0.6935, 0.8632, 0.6807], ["O", 0.4403, 0.483, 0.8422], ["O", 0.3341, 0.6939, 0.7323], ["O", 0.8044, 0.7775, 0.9088], ["Al", 0.4763, 0.0574, 0.8931], ["Al", 0.8834, 0.072, 0.6547], ["O", 0.8543, 0.606, 0.7094], ["O", 0.8861, 0.4597, 0.7568], ["O", 0.9607, 0.4977, 0.8622], ["O", 0.6135, 0.076, 0.6892], ["O", 0.7174, 0.2593, 0.7947], ["Al", 0.4603, 0.0415, 0.7103], ["Si", 0.4711, 0.5831, 0.8701], ["Al", 0.6699, 0.351, 0.8799], ["N", 0.8308, 0.6544, 0.9564], ["O", 0.5081, 0.0734, 0.9634], ["Al", 0.3414, 0.9652, 0.9452], ["Si", 0.0367, 0.5706, 0.8317], ["O", 0.9943, 0.891, 0.8046], ["Al", 0.9499, 0.0161, 0.7258], ["O", 0.8861, 0.9702, 0.7594], ["O", 0.1791, 0.1189, 0.6827], ["O", 0.3993, 0.6874, 0.8788], ["N", 0.0552, 0.1497, 0.9685], ["O", 0.3081, 0.8772, 0.7787], ["Al", 0.6152, 0.5907, 0.7641], ["Al", 0.5777, 0.806, 0.7965], ["O", 0.74, 0.8358, 0.803], ["Si", 0.6168, 0.2176, 0.8233], ["Si", 0.347, 0.0021, 0.6471], ["Al", 0.3619, 0.1598, 0.8089], ["O", 0.4312, 0.8876, 0.9223], ["Si", 0.8699, 0.8119, 0.9399], ["Al", 0.6476, 0.4824, 0.6524], ["O", 0.6788, 0.4884, 0.8598], ["N", 0.8417, 0.0338, 0.6942], ["O", 0.5834, 0.9638, 0.7773], ["O", 0.2786, 0.6205, 0.9605], ["O", 0.2448, 0.6908, 0.6789], ["O", 0.629, 0.6986, 0.8646], ["O", 0.827, 0.3447, 0.6954], ["Al", 0.6773, 0.1416, 0.7652], ["N", 0.455, 0.8117, 0.8196], ["O", 0.6451, 0.9107, 0.8938], ["Al", 0.0514, 0.9899, 0.8352], ["O", 0.5933, 0.4427, 0.6869], ["N", 0.6995, 0.9194, 0.6448], ["O", 0.494, 0.6516, 0.776], ["Si", 0.8676, 0.8571, 0.7835], ["Si", 0.153, 0.1022, 0.9476], ["Al", 0.3236, 0.5762, 0.7607], ["Al", 0.9061, 0.3148, 0.8495], ["O", 0.5014, 0.4829, 0.6359], ["O", 0.9082, 0.9638, 0.8585], ["Si", 0.4992, 0.8011, 0.9077], ["O", 0.4808, 0.2283, 0.8833], ["O", 0.4066, 0.3077, 0.7235], ["Al", 0.3568, 0.7848, 0.8512], ["O", 0.3033, 0.0196, 0.9114], ["Si", 0.4406, 0.9275, 0.7987], ["O", 0.6305, 0.1753, 0.914], ["Al", 0.0143, 0.4878, 0.7816], ["O", 0.803, 0.6393, 0.643], ["O", 0.6055, 0.4837, 0.9248], ["O", 0.2066, 0.8097, 0.9613], ["N", 0.4977, 0.0416, 0.6331], ["O", 0.9843, 0.8717, 0.7133], ["O", 0.4257, 0.4654, 0.9603], ["Si", 0.3612, 0.4816, 0.6509], ["O", 0.2383, 0.2227, 0.924], ["O", 0.543, 0.5874, 0.7292], ["N", 0.562, 0.1691, 0.7381], ["O", 0.3528, 0.0345, 0.6802], ["O", 0.0058, 0.5318, 0.9637], ["O", 0.4011, 0.9388, 0.8672], ["Al", 0.7577, 0.8502, 0.8808], ["N", 0.8252, 0.709, 0.7619], ["N", 0.7849, 0.153, 0.9609], ["N", 0.3743, 0.5011, 0.686], ["O", 0.0317, 0.7692, 0.8813], ["Al", 0.8814, 0.7214, 0.6784], ["O", 0.2473, 0.3993, 0.7547], ["O", 0.9167, 0.0817, 0.9116], ["Si", 0.5841, 0.4762, 0.8326], ["O", 0.5395, 0.8098, 0.6917], ["Si", 0.6637, 0.1836, 0.9476], ["O", 0.2343, 0.3193, 0.6392], ["Al", 0.6414, 0.0564, 0.6525], ["O", 0.816, 0.4757, 0.9087], ["Al", 0.0039, 0.1201, 0.8804], ["Al", 0.9879, 0.6044, 0.8931], ["Al", 0.2597, 0.2567, 0.7492], ["Al", 0.7823, 0.4303, 0.7254], ["O", 0.4102, 0.4717, 0.8974], ["Al", 0.7947, 0.5327, 0.782], ["Si", 0.9343, 0.7297, 0.7347], ["O", 0.1261, 0.6355, 0.9156], ["O", 0.011, 0.4175, 0.8174], ["Si", 0.4838, 0.4663, 0.7062], ["N", 0.0178, 0.0574, 0.6365], ["N", 0.4662, 0.0759, 0.813], ["O", 0.6985, 0.3632, 0.6396], ["O", 0.1492, 0.0741, 0.8779], ["N", 0.8297, 0.2016, 0.6426], ["O", 0.136, 0.1019, 0.7338], ["N", 0.6501, 0.4384, 0.7514], ["Al", 0.7796, 0.1634, 0.7075], ["O", 0.3769, 0.2262, 0.7721], ["O", 0.8009, 0.8898, 0.9607], ["Si", 0.4855, 0.5279, 0.9293], ["O", 0.2892, 0.9337, 0.7252], ["Si", 0.1763, 0.1493, 0.6502], ["O", 0.9524, 0.5908, 0.8047], ["O", 0.1854, 0.5975, 0.7737], ["N", 0.0143, 0.5363, 0.6428], ["O", 0.056, 0.7745, 0.6728], ["O", 0.7475, 0.7559, 0.6836], ["O", 0.6956, 0.3495, 0.9586], ["Si", 0.7474, 0.5002, 0.9383], ["Al", 0.3167, 0.1895, 0.8955], ["N", 0.6548, 0.5446, 0.8011], ["O", 0.5196, 0.6909, 0.928], ["Si", 0.5102, 0.2809, 0.7485], ["Si", 0.1289, 0.6917, 0.6593], ["O", 0.5206, 0.305, 0.8245], ["O", 0.0667, 0.7245, 0.7441], ["O", 0.2779, 0.0865, 0.965], ["O", 0.0092, 0.2534, 0.8617], ["Si", 0.1529, 0.6416, 0.9492], ["Al", 0.183, 0.997, 0.7083], ["Al", 0.3716, 0.6691, 0.6972], ["N", 0.7169, 0.2525, 0.8528], ["Al", 0.2386, 0.7718, 0.7495], ["O", 0.2897, 0.1095, 0.6334], ["O", 0.8157, 0.1751, 0.7429], ["N", 0.0449, 0.9341, 0.9354], ["Al", 0.8844, 0.0783, 0.9469], ["O", 0.1835, 0.6938, 0.8396], ["O", 0.2287, 0.8378, 0.6354], ["O", 0.3407, 0.5982, 0.635]]}, "structure_after_r2scan": {"lattice_angstrom": [[9.567, 5.524, 0.0], [-9.567, 5.524, 0.0], [0.0, 0.0, 46.796]], "sites_fractional": [["Ga", 0.0056, 0.5076, 0.6031], ["Ga", 0.1696, 0.8312, 0.5963], ["Ga", 0.9966, 0.0031, 0.5989], ["Ga", 0.1704, 0.3306, 0.5974], ["Ga", 0.3352, 0.6599, 0.5988], ["Ga", 0.3322, 0.1629, 0.5942], ["Ga", 0.5027, 0.5019, 0.5959], ["Ga", 0.6686, 0.8457, 0.6053], ["Ga", 0.499, 0.0013, 0.5957], ["Ga", 0.6705, 0.3319, 0.5999], ["Ga", 0.8322, 0.6641, 0.6031], ["Ga", 0.8353, 0.1756, 0.6016], ["N", 0.1702, 0.6644, 0.5856], ["N", 0.3302, 0.9973, 0.5824], ["N", 0.1667, 0.1657, 0.5836], ["N", 0.3344, 0.4945, 0.5835], ["N", 0.5004, 0.8306, 0.5867], ["N", 0.5032, 0.332, 0.5858], ["N", 0.6708, 0.6755, 0.5882], ["N", 0.83, 0.0046, 0.5863], ["N", 0.6711, 0.1705, 0.5846], ["N", 0.8359, 0.5025, 0.5866], ["N", 0.9984, 0.8317, 0.588], ["N", 0.0057, 0.339, 0.5877], ["Ga", 0.1666, 0.6649, 0.544], ["Ga", 0.333, 0.9991, 0.5419], ["Ga", 0.1657, 0.1665, 0.5427], ["Ga", 0.3329, 0.4992, 0.5427], ["Ga", 0.5011, 0.8321, 0.5446], ["Ga", 0.5018, 0.3335, 0.5435], ["Ga", 0.6693, 0.6707, 0.5453], ["Ga", 0.8314, 0.0005, 0.5449], ["Ga", 0.6685, 0.1682, 0.5436], ["Ga", 0.8343, 0.501, 0.545], ["Ga", 0.9986, 0.8326, 0.5448], ["Ga", 0.9998, 0.3342, 0.545], ["N", 0.0, 0.5, 0.5304], ["N", 0.1667, 0.8333, 0.5304], ["N", 0.0, 0.0, 0.5304], ["N", 0.1667, 0.3333, 0.5304], ["N", 0.3333, 0.6667, 0.5304], ["N", 0.3333, 0.1667, 0.5304], ["N", 0.5, 0.5, 0.5304], ["N", 0.6667, 0.8333, 0.5304], ["N", 0.5, 0.0, 0.5304], ["N", 0.6667, 0.3333, 0.5304], ["N", 0.8333, 0.6667, 0.5304], ["N", 0.8333, 0.1667, 0.5304], ["Ga", 0.0, 0.5, 0.4886], ["Ga", 0.1667, 0.8333, 0.4886], ["Ga", 0.0, 0.0, 0.4886], ["Ga", 0.1667, 0.3333, 0.4886], ["Ga", 0.3333, 0.6667, 0.4886], ["Ga", 0.3333, 0.1667, 0.4886], ["Ga", 0.5, 0.5, 0.4886], ["Ga", 0.6667, 0.8333, 0.4886], ["Ga", 0.5, 0.0, 0.4886], ["Ga", 0.6667, 0.3333, 0.4886], ["Ga", 0.8333, 0.6667, 0.4886], ["Ga", 0.8333, 0.1667, 0.4886], ["N", 0.1667, 0.6667, 0.4749], ["N", 0.3333, 1.0, 0.4749], ["N", 0.1667, 0.1667, 0.4749], ["N", 0.3333, 0.5, 0.4749], ["N", 0.5, 0.8333, 0.4749], ["N", 0.5, 0.3333, 0.4749], ["N", 0.6667, 0.6667, 0.4749], ["N", 0.8333, 1.0, 0.4749], ["N", 0.6667, 0.1667, 0.4749], ["N", 0.8333, 0.5, 0.4749], ["N", 0.0, 0.8333, 0.4749], ["N", 1.0, 0.3333, 0.4749], ["Ga", 0.1667, 0.6667, 0.4331], ["Ga", 0.3333, 1.0, 0.4331], ["Ga", 0.1667, 0.1667, 0.4331], ["Ga", 0.3333, 0.5, 0.4331], ["Ga", 0.5, 0.8333, 0.4331], ["Ga", 0.5, 0.3333, 0.4331], ["Ga", 0.6667, 0.6667, 0.4331], ["Ga", 0.8333, 1.0, 0.4331], ["Ga", 0.6667, 0.1667, 0.4331], ["Ga", 0.8333, 0.5, 0.4331], ["Ga", 0.0, 0.8333, 0.4331], ["Ga", 1.0, 0.3333, 0.4331], ["N", 0.0, 0.5, 0.4194], ["N", 0.1667, 0.8333, 0.4194], ["N", 0.0, 0.0, 0.4194], ["N", 0.1667, 0.3333, 0.4194], ["N", 0.3333, 0.6667, 0.4194], ["N", 0.3333, 0.1667, 0.4194], ["N", 0.5, 0.5, 0.4194], ["N", 0.6667, 0.8333, 0.4194], ["N", 0.5, 0.0, 0.4194], ["N", 0.6667, 0.3333, 0.4194], ["N", 0.8333, 0.6667, 0.4194], ["N", 0.8333, 0.1667, 0.4194], ["Ga", 0.0, 0.5, 0.3776], ["Ga", 0.1667, 0.8333, 0.3776], ["Ga", 0.0, 0.0, 0.3776], ["Ga", 0.1667, 0.3333, 0.3776], ["Ga", 0.3333, 0.6667, 0.3776], ["Ga", 0.3333, 0.1667, 0.3776], ["Ga", 0.5, 0.5, 0.3776], ["Ga", 0.6667, 0.8333, 0.3776], ["Ga", 0.5, 0.0, 0.3776], ["Ga", 0.6667, 0.3333, 0.3776], ["Ga", 0.8333, 0.6667, 0.3776], ["Ga", 0.8333, 0.1667, 0.3776], ["N", 0.1667, 0.6667, 0.3639], ["N", 0.3333, 1.0, 0.3639], ["N", 0.1667, 0.1667, 0.3639], ["N", 0.3333, 0.5, 0.3639], ["N", 0.5, 0.8333, 0.3639], ["N", 0.5, 0.3333, 0.3639], ["N", 0.6667, 0.6667, 0.3639], ["N", 0.8333, 1.0, 0.3639], ["N", 0.6667, 0.1667, 0.3639], ["N", 0.8333, 0.5, 0.3639], ["N", 0.0, 0.8333, 0.3639], ["N", 1.0, 0.3333, 0.3639], ["H", 0.3333, 1.0, 0.3421], ["H", 0.1667, 0.1667, 0.3421], ["H", 0.3333, 0.5, 0.3421], ["H", 0.5, 0.8333, 0.3421], ["H", 0.6667, 0.6667, 0.3421], ["H", 0.6667, 0.1667, 0.3421], ["H", 0.8333, 0.5, 0.3421], ["H", 0.0, 0.8333, 0.3421], ["H", 1.0, 0.3333, 0.3421], ["Ga", 0.9998, 0.5005, 0.0016], ["Ga", 0.1672, 0.8321, 0.001], ["Ga", 0.0041, 0.0165, 0.0014], ["Ga", 0.1532, 0.3124, 0.9984], ["Ga", 0.3239, 0.6556, 0.9982], ["Ga", 0.3313, 0.1577, 0.0028], ["Ga", 0.4883, 0.4964, 0.999], ["Ga", 0.6825, 0.8394, 0.9976], ["Ga", 0.5036, 0.004, 0.0019], ["Ga", 0.6686, 0.3391, 0.0017], ["Ga", 0.8349, 0.6656, 0.9974], ["Ga", 0.8262, 0.1701, 0.9998], ["N", 0.1665, 0.667, 0.0153], ["N", 0.3349, 0.993, 0.0157], ["N", 0.1753, 0.1679, 0.0177], ["N", 0.3214, 0.4904, 0.0134], ["N", 0.5036, 0.8305, 0.0093], ["N", 0.4986, 0.3331, 0.0125], ["N", 0.664, 0.6645, 0.0114], ["N", 0.8319, 0.0055, 0.0149], ["N", 0.6643, 0.1722, 0.0154], ["N", 0.8328, 0.503, 0.0144], ["N", 0.9994, 0.8386, 0.0115], ["N", 0.9974, 0.3314, 0.0133], ["Ga", 0.1672, 0.6668, 0.0559], ["Ga", 0.3331, 0.9987, 0.0564], ["Ga", 0.1677, 0.1677, 0.0573], ["Ga", 0.3306, 0.4979, 0.0547], ["Ga", 0.5004, 0.8319, 0.0539], ["Ga", 0.4996, 0.3336, 0.0551], ["Ga", 0.6664, 0.6665, 0.0542], ["Ga", 0.8328, 0.0007, 0.0557], ["Ga", 0.6671, 0.1677, 0.0563], ["Ga", 0.8336, 0.5011, 0.0557], ["Ga", 0.9998, 0.8341, 0.0544], ["Ga", 0.0004, 0.333, 0.055], ["N", 0.0, 0.5, 0.0692], ["N", 0.1667, 0.8333, 0.0692], ["N", 0.0, 0.0, 0.0692], ["N", 0.1667, 0.3333, 0.0692], ["N", 0.3333, 0.6667, 0.0692], ["N", 0.3333, 0.1667, 0.0692], ["N", 0.5, 0.5, 0.0692], ["N", 0.6667, 0.8333, 0.0692], ["N", 0.5, 0.0, 0.0692], ["N", 0.6667, 0.3333, 0.0692], ["N", 0.8333, 0.6667, 0.0692], ["N", 0.8333, 0.1667, 0.0692], ["Ga", 0.0, 0.5, 0.111], ["Ga", 0.1667, 0.8333, 0.111], ["Ga", 0.0, 0.0, 0.111], ["Ga", 0.1667, 0.3333, 0.111], ["Ga", 0.3333, 0.6667, 0.111], ["Ga", 0.3333, 0.1667, 0.111], ["Ga", 0.5, 0.5, 0.111], ["Ga", 0.6667, 0.8333, 0.111], ["Ga", 0.5, 0.0, 0.111], ["Ga", 0.6667, 0.3333, 0.111], ["Ga", 0.8333, 0.6667, 0.111], ["Ga", 0.8333, 0.1667, 0.111], ["N", 0.1667, 0.6667, 0.1247], ["N", 0.3333, 1.0, 0.1247], ["N", 0.1667, 0.1667, 0.1247], ["N", 0.3333, 0.5, 0.1247], ["N", 0.5, 0.8333, 0.1247], ["N", 0.5, 0.3333, 0.1247], ["N", 0.6667, 0.6667, 0.1247], ["N", 0.8333, 1.0, 0.1247], ["N", 0.6667, 0.1667, 0.1247], ["N", 0.8333, 0.5, 0.1247], ["N", 0.0, 0.8333, 0.1247], ["N", 1.0, 0.3333, 0.1247], ["Ga", 0.1667, 0.6667, 0.1665], ["Ga", 0.3333, 1.0, 0.1665], ["Ga", 0.1667, 0.1667, 0.1665], ["Ga", 0.3333, 0.5, 0.1665], ["Ga", 0.5, 0.8333, 0.1665], ["Ga", 0.5, 0.3333, 0.1665], ["Ga", 0.6667, 0.6667, 0.1665], ["Ga", 0.8333, 1.0, 0.1665], ["Ga", 0.6667, 0.1667, 0.1665], ["Ga", 0.8333, 0.5, 0.1665], ["Ga", 0.0, 0.8333, 0.1665], ["Ga", 1.0, 0.3333, 0.1665], ["N", 0.0, 0.5, 0.1802], ["N", 0.1667, 0.8333, 0.1802], ["N", 0.0, 0.0, 0.1802], ["N", 0.1667, 0.3333, 0.1802], ["N", 0.3333, 0.6667, 0.1802], ["N", 0.3333, 0.1667, 0.1802], ["N", 0.5, 0.5, 0.1802], ["N", 0.6667, 0.8333, 0.1802], ["N", 0.5, 0.0, 0.1802], ["N", 0.6667, 0.3333, 0.1802], ["N", 0.8333, 0.6667, 0.1802], ["N", 0.8333, 0.1667, 0.1802], ["Ga", 0.0, 0.5, 0.222], ["Ga", 0.1667, 0.8333, 0.222], ["Ga", 0.0, 0.0, 0.222], ["Ga", 0.1667, 0.3333, 0.222], ["Ga", 0.3333, 0.6667, 0.222], ["Ga", 0.3333, 0.1667, 0.222], ["Ga", 0.5, 0.5, 0.222], ["Ga", 0.6667, 0.8333, 0.222], ["Ga", 0.5, 0.0, 0.222], ["Ga", 0.6667, 0.3333, 0.222], ["Ga", 0.8333, 0.6667, 0.222], ["Ga", 0.8333, 0.1667, 0.222], ["N", 0.1667, 0.6667, 0.2357], ["N", 0.3333, 1.0, 0.2357], ["N", 0.1667, 0.1667, 0.2357], ["N", 0.3333, 0.5, 0.2357], ["N", 0.5, 0.8333, 0.2357], ["N", 0.5, 0.3333, 0.2357], ["N", 0.6667, 0.6667, 0.2357], ["N", 0.8333, 1.0, 0.2357], ["N", 0.6667, 0.1667, 0.2357], ["N", 0.8333, 0.5, 0.2357], ["N", 0.0, 0.8333, 0.2357], ["N", 1.0, 0.3333, 0.2357], ["H", 0.3333, 1.0, 0.2575], ["H", 0.1667, 0.1667, 0.2575], ["H", 0.3333, 0.5, 0.2575], ["H", 0.5, 0.8333, 0.2575], ["H", 0.6667, 0.6667, 0.2575], ["H", 0.6667, 0.1667, 0.2575], ["H", 0.8333, 0.5, 0.2575], ["H", 0.0, 0.8333, 0.2575], ["H", 1.0, 0.3333, 0.2575], ["O", 0.1908, 0.1104, 0.8246], ["Al", 0.8481, 0.3707, 0.6577], ["Al", 0.126, 0.9462, 0.9001], ["Si", 0.6819, 0.8577, 0.681], ["O", 0.4285, 0.4818, 0.8427], ["O", 0.3206, 0.6903, 0.733], ["O", 0.8003, 0.7742, 0.9092], ["Al", 0.4641, 0.0801, 0.8916], ["Al", 0.8743, 0.0681, 0.6554], ["O", 0.8432, 0.6015, 0.7093], ["O", 0.8717, 0.457, 0.7575], ["O", 0.9489, 0.5078, 0.8624], ["O", 0.6007, 0.0696, 0.6899], ["O", 0.6995, 0.2541, 0.7953], ["Al", 0.446, 0.0347, 0.7109], ["Si", 0.4645, 0.5845, 0.8701], ["Al", 0.665, 0.3647, 0.8794], ["N", 0.827, 0.656, 0.9567], ["O", 0.504, 0.072, 0.9638], ["Al", 0.3406, 0.9525, 0.9443], ["Si", 0.0269, 0.5786, 0.832], ["O", 0.9765, 0.8798, 0.8026], ["Al", 0.9358, 0.0107, 0.7259], ["O", 0.8678, 0.9652, 0.7589], ["O", 0.1716, 0.1174, 0.6832], ["O", 0.3886, 0.6809, 0.8796], ["N", 0.0527, 0.1513, 0.969], ["O", 0.2951, 0.8767, 0.7794], ["Al", 0.5971, 0.5844, 0.7641], ["Al", 0.5626, 0.803, 0.797], ["O", 0.7274, 0.8384, 0.8033], ["Si", 0.6018, 0.215, 0.8242], ["Si", 0.3388, 0.9983, 0.6476], ["Al", 0.347, 0.1537, 0.8098], ["O", 0.4176, 0.8587, 0.9283], ["Si", 0.8708, 0.8151, 0.9397], ["Al", 0.6387, 0.4807, 0.6532], ["O", 0.6697, 0.4961, 0.8587], ["N", 0.8282, 0.0281, 0.6946], ["O", 0.5684, 0.9606, 0.7786], ["O", 0.2631, 0.6054, 0.9612], ["O", 0.2357, 0.6873, 0.6792], ["O", 0.6219, 0.7003, 0.8657], ["O", 0.8136, 0.3392, 0.6959], ["Al", 0.6614, 0.1366, 0.766], ["N", 0.4391, 0.8055, 0.8204], ["O", 0.6408, 0.908, 0.8962], ["Al", 0.029, 0.9765, 0.8328], ["O", 0.5777, 0.4359, 0.6871], ["N", 0.6908, 0.9161, 0.6451], ["O", 0.4792, 0.6486, 0.7764], ["Si", 0.847, 0.8499, 0.7826], ["Si", 0.1556, 0.1052, 0.9487], ["Al", 0.3086, 0.5723, 0.7615], ["Al", 0.8926, 0.3219, 0.85], ["O", 0.4933, 0.4822, 0.6363], ["O", 0.9071, 0.9638, 0.8592], ["Si", 0.491, 0.7978, 0.9083], ["O", 0.4719, 0.2459, 0.8842], ["O", 0.39, 0.3006, 0.724], ["Al", 0.3483, 0.7859, 0.8526], ["O", 0.3038, 0.0145, 0.9127], ["Si", 0.4253, 0.9232, 0.8], ["O", 0.6167, 0.1736, 0.9142], ["Al", 0.0006, 0.4907, 0.7823], ["O", 0.7944, 0.6373, 0.6432], ["O", 0.5995, 0.4791, 0.925], ["O", 0.2002, 0.8043, 0.962], ["N", 0.4899, 0.0387, 0.6336], ["O", 0.9708, 0.8669, 0.713], ["O", 0.4285, 0.4697, 0.9619], ["Si", 0.3516, 0.4786, 0.6513], ["O", 0.256, 0.237, 0.9289], ["O", 0.5255, 0.5808, 0.7294], ["N", 0.5441, 0.1598, 0.7388], ["O", 0.3437, 0.031, 0.6805], ["O", 0.9973, 0.5296, 0.9636], ["O", 0.4139, 0.9352, 0.8721], ["Al", 0.753, 0.851, 0.8823], ["N", 0.8065, 0.7037, 0.761], ["N", 0.781, 0.1532, 0.9605], ["N", 0.3586, 0.4941, 0.6864], ["O", 0.0387, 0.7914, 0.8817], ["Al", 0.8731, 0.7206, 0.6791], ["O", 0.234, 0.3949, 0.7559], ["O", 0.9119, 0.0823, 0.911], ["Si", 0.5712, 0.4743, 0.8315], ["O", 0.5279, 0.8033, 0.692], ["Si", 0.6571, 0.1817, 0.9472], ["O", 0.2268, 0.3153, 0.6392], ["Al", 0.6323, 0.053, 0.6534], ["O", 0.8129, 0.4845, 0.9081], ["Al", 0.9991, 0.1267, 0.8797], ["Al", 0.9867, 0.6219, 0.8927], ["Al", 0.2458, 0.252, 0.75], ["Al", 0.7693, 0.4267, 0.726], ["O", 0.3992, 0.4575, 0.8973], ["Al", 0.7775, 0.5296, 0.782], ["Si", 0.9197, 0.7247, 0.7349], ["O", 0.1173, 0.6353, 0.9154], ["O", 0.0009, 0.4241, 0.8181], ["Si", 0.4685, 0.4588, 0.7067], ["N", 0.0091, 0.0534, 0.6371], ["N", 0.4496, 0.0688, 0.8159], ["O", 0.6906, 0.3621, 0.64], ["O", 0.1588, 0.112, 0.8816], ["N", 0.8211, 0.1985, 0.6431], ["O", 0.1207, 0.0973, 0.7343], ["N", 0.6352, 0.4321, 0.7508], ["Al", 0.765, 0.1581, 0.7084], ["O", 0.3624, 0.2206, 0.7728], ["O", 0.8006, 0.8918, 0.9608], ["Si", 0.4806, 0.5229, 0.9302], ["O", 0.2739, 0.9284, 0.7254], ["Si", 0.1683, 0.1456, 0.6507], ["O", 0.9399, 0.5946, 0.8048], ["O", 0.1719, 0.5969, 0.7742], ["N", 0.0054, 0.5322, 0.6432], ["O", 0.0461, 0.7702, 0.6727], ["O", 0.7347, 0.7494, 0.6837], ["O", 0.6926, 0.3502, 0.9587], ["Si", 0.7451, 0.502, 0.9384], ["Al", 0.3234, 0.2557, 0.8949], ["N", 0.6403, 0.5441, 0.8007], ["O", 0.5125, 0.6807, 0.9266], ["Si", 0.4962, 0.2747, 0.7489], ["Si", 0.1198, 0.6878, 0.6597], ["O", 0.5038, 0.3007, 0.8254], ["O", 0.0526, 0.7225, 0.745], ["O", 0.2682, 0.0771, 0.9672], ["O", 0.9929, 0.2579, 0.8623], ["Si", 0.1453, 0.6377, 0.9489], ["Al", 0.1699, 0.9942, 0.7094], ["Al", 0.3604, 0.6638, 0.6983], ["N", 0.7036, 0.2572, 0.8537], ["Al", 0.2244, 0.7686, 0.7506], ["O", 0.2808, 0.1053, 0.6337], ["O", 0.8002, 0.1706, 0.7437], ["N", 0.0437, 0.9415, 0.9352], ["Al", 0.8831, 0.0802, 0.9463], ["O", 0.1735, 0.7018, 0.8408], ["O", 0.2208, 0.8345, 0.6358], ["O", 0.33, 0.5939, 0.6351]]}, "definitions": "The barrier for holes is the channel's valence edge less the insulator's, and that for electrons is the insulator's conduction edge less the channel's. By our own rule, the glass's valence edge passes over one filled level for every 20 anions, which in oxides usually puts it 0.2 to 0.7 eV under the highest, and with nitrogen can put it further. Its conduction edge passes over up to as many empty levels that are spread over fewer than ten atoms.", "run_times": ["r²SCAN and HSE06 on the channel's crystal (4 atoms): 11 s on 16 vCPUs (Intel Xeon).", "melt, quench and vibrations of the glass with PET-MAD, 6 runs (122 atoms): 1,473 to 1,569 s each on 4 vCPUs (Intel Xeon).", "r²SCAN relaxation of the glass in the DFT code, 6 runs (122 atoms): 117 to 403 s each on 16 vCPUs (AMD EPYC, Intel Xeon).", "levels of the glass in the DFT code, once with HSE06 and twice with dielectric-dependent PBE0, 6 runs (122 atoms): 204 to 504 s each on 16 vCPUs (Intel Xeon).", "melt and quench of the insulator on the channel with PET-MAD, 10 runs (311 atoms): 795 to 2,153 s each on 16 vCPUs (AMD EPYC, Intel Xeon).", "r²SCAN relaxation of the stack in the DFT code, 10 runs (401 atoms): 369 to 894 s each on 16 vCPUs (AMD EPYC, Intel Xeon)."]}